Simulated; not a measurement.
{"formula": "Rb4ThO4", "space_group": "C2/m", "property": "relaxed structure and formation energy", "method": {"name": "r²SCAN", "program": "our DFT code", "known_error": "On oxides and halides in our tests, it missed measured formation enthalpies by 0.07 eV per atom and volumes by 1% on average. Its competing phases and elements may have used any of our builds. Put on one zero, their energies agreed within 0.13 meV per atom in nine of ten, but about one magnetic run in fifty ended in another state."}, "notes": ["A learned potential took the relaxation's first steps, and DFT finished it. No distortion of lower symmetry was looked for, except any that an order of spins or orbitals brings, so the crystal may be unstable against one.", "The values with spin–orbit coupling rest on a further run, with no atom moved. All the others leave it out. In our tests on ThN and ThTe, the coupling raised the formation energy by 0.01 eV per atom in our DFT code, but by 0.06 and 0.03 in VASP.", "The hull is built from a list of measured and predicted phases of these elements, in the same method. Most of those were relaxed by a learned potential and then loosely by DFT, which in a few left the potential's cell as it was.", "In our tests the cohesive energies of Th to Cm missed by up to 1 eV per atom.", "A label such as Rb1 counts that element's sites, in the structure's order.", "The formation energy is relative to bcc Rb, fcc Th and O₂ molecules.", "Our list of phases has no other structure of this formula, so none was compared.", "Thorium has no stable isotope, so this crystal is radioactive.", "The gap in r²SCAN is typically 20 to 30% too narrow, by our tests.", "With spin–orbit coupling a gap in r²SCAN is usually too narrow, so it needn't be nearer the real one than the gap without."], "values": {"formation_energy_eV_per_atom": -2.169, "energy_above_hull_meV_per_atom": 15, "cohesive_energy_eV_per_atom": 4.42, "band_gap_eV": 1.51, "gap_is_direct": false, "least_direct_gap_eV": 1.73, "density_g_per_cm3": 5.12, "volume_Å3_per_atom": 23.01, "magnetic_order": "none", "formation_energy_with_spin_orbit_eV_per_atom": -2.17, "band_gap_with_spin_orbit_eV": 1.39, "least_direct_gap_with_spin_orbit_eV": 1.61, "dimensions_of_bonding": 3, "is_polar": false, "nearest_neighbours_Å": {"Th–O": 2.29, "Rb–O": 2.67}, "neighbours": {"Rb1": "5 O (1 at 2.76, 2 at 2.79 and 2 at 3.10 Å)", "Rb2": "4 O (2 at 2.67, 1 at 2.76 and 1 at 3.10 Å) [RbO₄, with angles of 75, 91, 103 and 178°]", "Th": "6 O (2 at 2.29 and 4 at 2.42 Å) [ThO₆ octahedron, angles 77 to 103°]", "O1": "1 Th at 2.29 Å and 5 Rb (2 at 2.67, 2 at 2.79 and 1 at 3.10 Å)", "O2": "2 Th at 2.42 Å (103° apart) and 4 Rb (2 at 2.76 and 2 at 3.10 Å)"}, "shortest_distances_of_other_pairs_Å": {"Rb–Rb": 3.6, "Th–Th": 3.79, "Rb–Th": 3.81}, "lowest_mixture_of_other_formulas": [{"formula": "Rb2ThO3", "space_group": "C2/m", "share_of_atoms": 0.667, "formation_energy_eV_per_atom": -2.747, "structure_is_by_analogy": true}, {"formula": "Rb2O", "space_group": "Fm-3m", "share_of_atoms": 0.333, "formation_energy_eV_per_atom": -1.059, "structure_is_from": "the Materials Project"}], "energy_above_that_mixture_meV_per_atom": 15}, "structure": {"cell": {"a": 13.322, "b": 3.793, "c": 9.52, "beta": 120.59}, "sites": [["Rb", "4i", 0.2072, 0, 0.8162], ["Rb", "4i", 0.3834, 0, 0.5996], ["Th", "2a", 0, 0, 0], ["O", "4i", 0.1682, 0, 0.2499], ["O", "4i", 0.4306, 0, 0.0844]], "relaxed_in": "r²SCAN", "before_relaxation": {"source": "a calculated one from the Alexandria database", "space_group": "C2/m", "cell": {"a": 13.499, "b": 3.828, "c": 9.808, "beta": 120.85}, "sites": [["Rb", "4i", 0.2088, 0, 0.8175], ["Rb", "4i", 0.385, 0, 0.6101], ["Th", "2a", 0, 0, 0], ["O", "4i", 0.1667, 0, 0.2451], ["O", "4i", 0.4312, 0, 0.081]]}}, "notes_on_the_results": {"notes": ["Through its 6 O, Th shares edges with 2 Th. That count leaves out Rb.", "The relaxed crystal is itself among the listed phases, one from Alexandria.", "No moments survive from a start with parallel spins.", "The band gap is indirect, from the zone-boundary point k = (1, 0, 0) to Γ. The least direct gap lies at Γ. Here k is in the reciprocal axes of the conventional cell."]}, "run_times": {"relaxation_and_ground_state": ["The learned potential PET-MAD, first guess at the structure, which DFT may not use (9 atoms): 13 s on 4 vCPUs (AMD EPYC).", "Our DFT code, r²SCAN single point, 3 runs (9 atoms): from 9 s (36 k-points) to 21 s (200 k-points) on 4 vCPUs (Intel Xeon), summing to 48 s.", "Our DFT code, r²SCAN relaxation (9 atoms, 48 k-points, 6 steps): 22 s on 4 vCPUs (Intel Xeon).", "Our DFT code, r²SCAN single point with band energies, 2 runs (9 atoms, 48 k-points): 11 s (bands at 10 k-points) and 24 s (bands at 105 k-points) on 4 vCPUs (Intel Xeon).", "Our DFT code, r²SCAN+SOC single point with band energies, 2 runs (9 atoms, 36 k-points): 7 s (bands at 11 k-points) and 18 s (with a search for the band edges over many further k-points) on 16 vCPUs (Intel Xeon).", "Together these used 15 vCPU-minutes."]}}